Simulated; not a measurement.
{"formula": "NaY(PO4)F", "space_group": "C2/m", "property": "lattice thermal conductivity", "of": {"temperature_K": 600}, "method": {"name": "the phonons' Boltzmann equation with three-phonon, four-phonon and isotope scattering, and wave-like tunnelling between branches, on forces from r²SCAN", "program": "The DFT code, phono3py 4.13 and FourPhonon 1.3, with our own scripts for the force constants", "known_error": "In our tests near 300 K, some in PBEsol, crystals that were too anharmonic for this method or had imaginary modes came out at 0.3 to 4 times the measured value."}, "notes": ["The crystal is taken as perfectly ordered, and any mixing of its elements on one kind of site, as in a solid solution, would usually lower the conductivity, and greatly if their masses differ widely.", "An element's sites are numbered in the order in which the structure lists them.", "Wavevectors q are in the reciprocal axes of the conventional cell.", "The remaining notes are on the crystal's structure and ground state.", "The gap in r²SCAN is typically 20 to 30% too narrow, by our tests."], "caution": "Some of these results are doubtful; see the notes after them.", "values": {"conductivity_W_per_m_K": null}, "structure": {"cell": {"a": 8.916, "b": 6.936, "c": 6.472, "beta": 105.99}, "sites": [["Na", "4g", 0, 0.205, 0], ["Y", "4i", 0.2172, 0, 0.6175], ["P", "4i", 0.346, 0, 0.2233], ["O", "4i", 0.2411, 0, 0.992], ["O", "4i", 0.4821, 0, 0.7744], ["O", "8j", 0.1938, 0.3243, 0.6544], ["F", "4i", 0.0192, 0, 0.3096]], "relaxed_in": "r²SCAN", "starting_structure": "a calculated one from the Materials Project"}, "ground_state": {"method": "r²SCAN", "program": "dft", "energy_above_hull_meV_per_atom": 2, "magnetic_order": "none"}, "notes_on_the_results": {"notes": ["The conductivity isn't settled, since at 600 K the calculated widths of its phonons are on average 11.6% of their frequencies, and we trust this perturbation theory only up to 8%. Without four-phonon scattering, whose calculated rates are unsure once they are so high, the mean width would be 6.3%. The fitted force constants give no imaginary phonon.", "The solution itself came to 1.28 W/(m K), as a mean over directions. That and the figures below may be far off, and count as no values. In our tests, crystals that were too anharmonic mostly came out at 0.4 to 0.9 times their measured conductivities, but CuI at 4 times. The force constants were fitted to the forces in 86 randomly displaced supercells, with Born charges found by perturbation theory with r²SCAN.", "By direction, the solution came to 1.41 W/(m K) along a, 1.11 along b and 1.32 along c.", "The heat capacity is 3.08 MJ/(m³ K). In displacements as large as classical thermal motion's, the cubic forces are 19% of the harmonic ones. The strongest bonds set that figure, which says little of a loosely held atom. Over all the modes, most of which carry little heat, the phonons' widths are on average 11.6% of their frequencies, and would be 6.3% without four-phonon scattering. Four-phonon collisions make 37% of the scattering of those that carry the heat.", "Half of the heat is carried by phonons below 70 cm⁻¹, and nine tenths below 551, in a spectrum that reaches 1170 and whose widest gap runs from 634 to 982. Half is carried by free paths of over 2.4 nm, in modes that hold 0.78% of the heat capacity. Half is carried by phonons that are faster than 3.5 km/s, and half by those that live longer than 0.70 ps. These medians follow whichever modes still carry the heat, so more scattering can raise them.", "By frequency, in steps of 200 cm⁻¹ from zero, the shares of the heat are 77, 12, 4, 1, 0 and 6%. By branch, counted from the lowest at each wavevector, the first 6 carry 16, 29, 14, 3, 2 and 2%, and the other 42 together 34%.", "These are the 8 modes with the largest shares of the heat on this mesh of 490 wavevectors, each with its number of equivalent wavevectors, its frequency, speed and lifetime, and their joint share: branch 2 at q = (1/5, 0, 0), ×2, 31 cm⁻¹, 4.3 km/s, 9.5 ps, 4.6%; branch 2 at q = (0, 0, 1/7), ×2, 33 cm⁻¹, 4.3 km/s, 8.3 ps, 4.0%; branch 2 at q = (0, 1/7, 1/7), ×4, 46 cm⁻¹, 4.5 km/s, 4.1 ps, 3.5%; branch 3 at q = (0, 1/7, 0), ×2, 54 cm⁻¹, 7.6 km/s, 2.2 ps, 3.0%; branch 2 at q = (1/5, 1/7, −1/7), ×4, 51 cm⁻¹, 4.3 km/s, 3.2 ps, 2.5%; branch 3 at q = (0, 0, 1/7), ×2, 53 cm⁻¹, 6.7 km/s, 2.1 ps, 2.5%; branch 2 at q = (1/5, 1/7, 0), ×4, 50 cm⁻¹, 4.6 km/s, 2.1 ps, 2.0%; branch 1 at q = (0, 1/7, 1/7), ×4, 37 cm⁻¹, 3.7 km/s, 3.2 ps, 1.8%. The modes nearest Γ also stand for the longer waves that the mesh misses, so their shares, and those of the lowest frequencies, depend on the mesh. The four-phonon rates are sampled at random, so the lifetime and share of a mode that is scattered mostly that way can be far off.", "It would be 46% higher without four-phonon scattering, the same with one isotope of each element, and the same by relaxation times. Tunnelling between modes gives 51% of it, or 0.65 W/(m K), which is left out of the shares of the heat above. Our own correction for the longest sound waves, which phono3py's mesh samples poorly, gives 7% of the conductivity. In grains of 100 nm, whose walls scatter every phonon, it is 1.23 W/(m K), or 96% as much. That includes 0.65 W/(m K) of tunnelling, which was calculated again with the walls' scattering added to the modes' widths. Of the heat in those grains, tunnelling aside, half is carried below 81 cm⁻¹ and nine tenths below 560, and the lowest three branches carry 56%. With tunnelling, the conductivity within such a grain is 1.35 W/(m K) along a, 1.07 along b and 1.26 along c. Tunnelling isn't calculated again for the mean values without four-phonon scattering and with one isotope of each element, but is held at 0.65 W/(m K).", "By the fitted force constants, the lowest optical mode at Γ is 86 cm⁻¹, with 91% of its kinetic energy on Na; and the lowest mode of the waves that double the cell, at q = (0, 0, 1/2), is 60 cm⁻¹, with 50% of its kinetic energy on O (27% on O3 and 20% on O2), 24% on Y and 20% on Na. A mode can be low because its atoms are heavy, so these shares needn't show which atom is held most loosely.", "At 600 K its phonons are strongly damped. Heat then also shifts their frequencies, which is left out, and can change the value by a third or more.", "A separate calculation of its harmonic spectrum, by frozen waves, found no imaginary mode at its own wavevectors."]}, "run_times": {"this_property": ["Drawing of randomly displaced supercells: 2 s on 4 vCPUs (AMD EPYC).", "r²SCAN single point, 64 runs: from 5 s (64 atoms, 2×2×2 k-mesh) to 19 s (80 atoms, 4 k-points) on 16 vCPUs, summing to 11 min.", "r²SCAN single point, 26 runs: from 12 s (48 atoms, 4 k-points) to 23 s (48 atoms, 9 k-points) on 4 vCPUs (AMD EPYC), summing to 7.8 min.", "r²SCAN DFPT permittivity and Born charges with their ground state (16 atoms, 48 k-points, further k-points of its own for the field's response): 14 s on 4 vCPUs (Intel Xeon 6975P-C).", "phono3py and FourPhonon, phonon Boltzmann transport with three-phonon scattering and randomly sampled four-phonon processes, after a fit of force constants to given forces (16 atoms, 490 three-phonon q-points): 7.5 min on 16 vCPUs (AMD EPYC).", "Together these used 5.5 vCPU-hours."]}}